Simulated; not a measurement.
{"formula": "Fe2Pd5Cu", "space_group": "I4/mmm", "property": "electric field gradients and quadrupole couplings", "method": {"name": "r²SCAN", "program": "our DFT code", "known_error": "In our tests on 74 crystals, none a known magnet or with a U, 83 quadrupole couplings lay typically 10% from the measured ones, but small ones can be far off, and in four salts with nearly degenerate d orbitals Fe's Mössbauer splittings were mostly 1.6 to 3 times too large."}, "notes": ["The gradients are for atoms at rest. Vzz is the tensor's principal value of largest size. A coupling is the size of eQVzz/h, for the isotope's tabulated quadrupole moment Q (Stone, IAEA, INDC(NDS)-0833, 2021). A site's number counts its element's sites in the structure's order.", "The gradients are those of the magnetic state, whose order, uneven filling of the orbitals or slight distortion can give a site a gradient or an asymmetry that the structure's symmetry forbids. Where it makes a site's atoms differ, the largest is given. An NQR line leaves out the hyperfine field of that order, which would split it.", "The remaining notes are on the crystal's structure and ground state.", "r²SCAN puts the magnetic metals Cr, Fe and Co too low in energy beside many of their compounds, so one that has been made can seem unstable, most of all where that element is among its competing phases.", "r²SCAN can give a metal moments that are too large, or that the real one lacks, and can choose the wrong order."], "caution": "Some of these results are doubtful; see the notes after them.", "values": {"sites": {"Fe": {"Vzz_1e21_V_per_m2": -1.8, "asymmetry": 0.96}, "Pd1": {"Vzz_1e21_V_per_m2": -4.74, "asymmetry": 0.0, "isotope": "105Pd", "quadrupole_coupling_size_MHz": 75.6, "highest_NQR_line_MHz": 22.7}, "Pd2": {"Vzz_1e21_V_per_m2": -4.81, "asymmetry": 0.39, "isotope": "105Pd", "quadrupole_coupling_size_MHz": 76.8, "highest_NQR_line_MHz": 22.4}, "Cu": {"Vzz_1e21_V_per_m2": -2.75, "asymmetry": 0.0, "Vzz_axis": "along c", "isotope": "63Cu", "quadrupole_coupling_size_MHz": 14.6, "highest_NQR_line_MHz": 7.32}}}, "structure": {"cell": {"a": 5.541, "c": 7.296}, "sites": [["Fe", "4c", 0, 0.5, 0], ["Pd", "2a", 0, 0, 0], ["Pd", "8f", 0.25, 0.25, 0.25], ["Cu", "2b", 0, 0, 0.5]], "relaxed_in": "r²SCAN", "starting_structure": "a calculated one from the Alexandria database"}, "ground_state": {"method": "r²SCAN", "program": "our DFT code", "energy_above_hull_meV_per_atom": 21, "magnetic_order": "antiferromagnetic"}, "notes_on_the_results": {"notes": ["By Löwdin's projections, Cu's d orbitals hold 9.77 electrons, and dxy + dx²−y² − (dxz + dyz)/2 − dz² is −0.02, with z along the axis of Vzz. These counts move charge from anions to cations, so they compare only between sites with like neighbours, and to about 0.03 electron. A positive imbalance makes Vzz more positive, but uneven p orbitals, which aren't counted, often outweigh it.", "The gradient at Pd1 and Pd2 is what is left of large parts that cancel. In our repeats of gradients over 0.3 × 10²¹ V/m² that passed our other checks, our DFT code's and VASP's sizes differed by over a quarter at 3 of 36 sites of Pd and 12 of 55 of Pt.", "At Fe, Pd1 and Pd2, a coarser mesh of k-points may change the gradient by up to a quarter, or by 0.04 × 10²¹ V/m² where it is small.", "Where the asymmetry is near 1, Vzz's sign and axis say little."]}, "run_times": {"this_property": ["Our DFT code, r²SCAN single point with electric field gradients, 2 runs (16 atoms, spin-polarised): 69 s (392 k-points) and 90 s (768 k-points) on 16 vCPUs (Intel Xeon).", "Our DFT code, r²SCAN single point (16 atoms, 392 k-points, spin-polarised): 51 s on 16 vCPUs (Intel Xeon).", "Together these used 56 vCPU-minutes."]}}